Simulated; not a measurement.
{"formula": "La3BiCu2O8", "space_group": "P4mm", "property": "electric field gradients and quadrupole couplings", "method": {"name": "r²SCAN+U (U = 3 eV on Cu)", "program": "dft", "known_error": "In our tests on 74 crystals, none a known magnet or with a U, 83 quadrupole couplings lay typically 10% from the measured ones, but small ones can be far off, and in four salts with nearly degenerate d orbitals Fe's Mössbauer splittings were mostly 1.6 to 3 times too large."}, "notes": ["The gradients are for atoms at rest. Vzz is the tensor's principal value of largest size. A coupling is the size of eQVzz/h, for the isotope's tabulated quadrupole moment Q (Stone, IAEA, INDC(NDS)-0833, 2021, and for Bi arXiv:2503.19488). A site's number counts its element's sites in the structure's order. The gradients are calculated with harder PAW data than usual, which can change the gradients at elements other than Bi by about a tenth.", "Spin–orbit coupling is left out, which can move the gradients at and beside Bi. In our tests it moved some heavy elements' by next to nothing, and Bi's in Bi₂Se₃ by over half.", "The gradients are those of the magnetic state, whose order, uneven filling of the orbitals or slight distortion can give a site a gradient or an asymmetry that the structure's symmetry forbids. Where it makes a site's atoms differ, the largest is given. An NQR line leaves out the hyperfine field of that order, which would split it.", "The remaining notes are on the crystal's structure and ground state.", "In our tests on ten oxides and oxychlorides of divalent Cu, the gap in r²SCAN with a U missed measured ones by 0.4 eV on average, and was from 1.0 too narrow to 0.4 too wide.", "r²SCAN+U can choose the wrong magnetic order, or give one to a crystal that really has none.", "Where Cu is beyond divalent, the gap and the moments can be false: r²SCAN with a U gave both to LaCuO₃, whose films are paramagnetic metals (Wang et al., arXiv:2504.07369, 2025)."], "caution": "Some of these results are doubtful; see the notes after them.", "values": {"sites": {"La1": {"Vzz_1e21_V_per_m2": -6.74, "asymmetry": 0.0, "isotope": "139La", "quadrupole_coupling_size_MHz": 33.6, "highest_NQR_line_MHz": 7.19}, "La2": {"Vzz_1e21_V_per_m2": -0.31, "asymmetry": 0.0, "isotope": "139La", "quadrupole_coupling_size_MHz": 1.54, "highest_NQR_line_MHz": 0.329}, "La3": {"Vzz_1e21_V_per_m2": -4.62, "asymmetry": 0.0, "isotope": "139La", "quadrupole_coupling_size_MHz": 23.0, "highest_NQR_line_MHz": 4.93}, "Bi": {"Vzz_1e21_V_per_m2": -2.32, "asymmetry": 0.0, "Vzz_axis": "along c", "isotope": "209Bi", "quadrupole_coupling_size_MHz": 23.6, "highest_NQR_line_MHz": 3.94}, "Cu1": {"Vzz_1e21_V_per_m2": -6.09, "asymmetry": 0.0, "isotope": "63Cu", "quadrupole_coupling_size_MHz": 32.4, "highest_NQR_line_MHz": 16.2}, "Cu2": {"Vzz_1e21_V_per_m2": -5.95, "asymmetry": 0.0, "isotope": "63Cu", "quadrupole_coupling_size_MHz": 31.6, "highest_NQR_line_MHz": 15.8}, "O1": {"Vzz_1e21_V_per_m2": 12.1, "asymmetry": 0.31, "isotope": "17O", "quadrupole_coupling_size_MHz": 7.52, "highest_NQR_line_MHz": 2.21}, "O2": {"Vzz_1e21_V_per_m2": 0.97, "asymmetry": 0.06, "isotope": "17O", "quadrupole_coupling_size_MHz": 0.6, "highest_NQR_line_MHz": 0.18}, "O3": {"Vzz_1e21_V_per_m2": 11.3, "asymmetry": 0.37, "isotope": "17O", "quadrupole_coupling_size_MHz": 6.99, "highest_NQR_line_MHz": 2.05}, "O4": {"Vzz_1e21_V_per_m2": -4.99, "asymmetry": 0.91, "isotope": "17O", "quadrupole_coupling_size_MHz": 3.09, "highest_NQR_line_MHz": 0.829}}}, "structure": {"cell": {"a": 3.986, "c": 12.551}, "sites": [["La", "1a", 0, 0, 0], ["La", "1a", 0, 0, 0.2982], ["La", "1b", 0.5, 0.5, 0.5033], ["Bi", "1b", 0.5, 0.5, 0.7988], ["Cu", "1a", 0, 0, 0.6489], ["Cu", "1b", 0.5, 0.5, 0.1451], ["O", "2c", 0.5, 0, 0.1417], ["O", "2c", 0.5, 0, 0.3963], ["O", "2c", 0.5, 0, 0.6436], ["O", "2c", 0.5, 0, 0.8932]], "relaxed_in": "r²SCAN+U (U = 3 eV on Cu)", "starting_structure": "a calculated one, made by putting other elements into a structure from the Materials Project or the Crystallography Open Database and relaxing it with the learned potential PET-OMat"}, "ground_state": {"method": "r²SCAN+U", "program": "dft", "energy_above_hull_meV_per_atom": 40, "magnetic_order": "antiferromagnetic"}, "notes_on_the_results": {"notes": ["By Löwdin's projections, Bi's p orbital along the axis of Vzz holds 0.55 electrons, and the two across it 0.54 each on average. These counts move charge from anions to cations, so they compare only between sites with like neighbours, and to about 0.03 electron. In our tests an imbalance of under 0.2 electron followed the gradient poorly.", "Where the asymmetry is near 1, Vzz's sign and axis say little.", "The remaining notes are on the crystal's structure and ground state.", "The electrons with a U may settle in several states, and this is the lowest that a search found in this cell.", "The ground state's band edges weren't searched for again with spin–orbit coupling, so its gap with that may be too wide."]}, "run_times": {"this_property": ["r²SCAN+U single point with electric field gradients (28 atoms, 252 k-points, spin-polarised, 800 eV cutoff): 9.2 min on 16 vCPUs (AMD EPYC).", "r²SCAN+U single point (28 atoms, 252 k-points, spin-polarised): 3.9 min on 16 vCPUs (AMD EPYC).", "Together these used 3.5 vCPU-hours."]}}